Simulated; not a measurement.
{"material": "amorphous Y₀.₈Si₀.₂O₁.₆ on monolayer MoSe₂", "family": "amorphous insulators on monolayer channels", "design": {"channel": "MoSe2", "host": "Y", "guest": "Si", "share": 0.2, "nitrogen": 0}, "what": "one periodic stack of amorphous Y₀.₈Si₀.₂O₁.₆ and monolayer MoSe₂, with two interfaces", "formula": "Mo12Y36H8O76Se24Si9", "method": "A stack is periodic, with one perfect trigonal prismatic sheet of 12 formula units between the two faces of a film of the insulator. The film was melted and quenched alone by the learned potential PET-MAD, with every mass set to 25 u, and four hydrogens on each face, which extra anions balance (two H₂O in an oxide). Restraints kept it within 21 Å, the anions apart, and each hydrogen on an anion near its face. That potential, with D3's dispersion, laid the sheet on the film and set the stack's height. Then r²SCAN+rVV10 relaxed its atoms for up to about eight steps at Γ, and r²SCAN at one other k-point lined up the sheet and the film's middle by the potentials at their atoms. The insulator's edges are medians over 6 cells of the glass alone, which PET-MAD quenched and r²SCAN relaxed. They are from PBE0 with 1/ε∞ of exact exchange, in one snapshot of PET-MAD's zero-point and 300 K vibrations. The sheet is cut from the 2H crystal, as r²SCAN+rVV10 relaxes that. Its edges are the free sheet's in HSE06, each moved as spin–orbit coupling moves r²SCAN's. The code is our DFT code, but for the crystal, the spin–orbit shifts and the glass's ε∞, which are VASP's.", "check_against_measurements": {"summary": "This method failed its check, against 20 barriers for holes by photoemission on MoS₂ and WS₂ of one or more layers. A change of insulator was 1.31 eV off (root mean square), where 0.5 was allowed and predicting no change gives 1.28. The values were 1.0 eV off, and the worst, one each of TiO₂ and ZnO, 2.5 eV. Three changes of channel on silica were 0.95 eV off, against 0.57. Six conduction edges by internal photoemission were from 0.4 eV too low to 1.4 eV too high. These figures are from before hydrogen was tethered to the anions in the melt. The channel's gap, which the barrier for electrons subtracts, is unchecked, as are the density, the permittivity and the bonds.", "properties": {}}, "caveats": ["The barriers rest on the dipoles of the film's faces, which the potential and the assumed amount of hydrogen set, and the standard errors leave that out. The potential feels no long-range field, and nothing keeps a film unpolarised. So a stack's barriers are for the film's middle, between faces whose own can differ by 2 eV. An insulator that is grown on a sheet may meet it quite differently, and its screening of the sheet's gap isn't included.", "A stack has a gap if r²SCAN gives it over 0.3 eV at its one k-point. The others are averaged in, and the mean is unsound if they are the majority.", "By our own rule, a cell is partly crystallised if its cations' strongest Bragg peak is over half a perfect crystal's. Glassy ones have 0.15 to 0.4 of it, and some lie between.", "The hybrid's gaps of these glasses can miss those of real films by about 2 eV either way. Silica's is 9.9 eV against a measured 8.9 (Afanas'ev and Stesmans, 2000).", "The quick quench leaves defects in some films, such as molecules of water, or silicon with under four anions."], "this_stack": {"electron_barrier_ev": 2.712, "hole_barrier_ev": 1.76, "r2scan_gap_at_one_k_point_ev": 1.891}, "mean_of_all_stacks": {"electron_barrier_ev": 2.972, "hole_barrier_ev": 1.5, "percent_with_a_gap": 100.0}, "partly_crystallised": false, "strongest_bragg_peak_of_the_cations": 0.197, "closest_pair_across_without_hydrogen": {"atoms": "Se–O", "angstrom": 2.93}, "hydrogens_on_no_anion": 0, "oxygens_with_two_or_more_hydrogens": 0, "silicons_with_under_four_anions": 0, "quench_ps": 14.7, "structure_from_learned_potential": {"lattice_angstrom": [[11.46, 0.0, 0.0], [-5.73, 9.924, 0.0], [0.0, 0.0, 23.824]], "sites_fractional": [["Mo", 0.1586, 0.6769, 0.0671], ["Se", 0.8278, 0.3454, 0.9974], ["Se", 0.8241, 0.3444, 0.1372], ["Mo", 0.3258, 0.0105, 0.0657], ["Se", 0.992, 0.6769, 0.9978], ["Se", 0.9921, 0.6775, 0.1369], ["Mo", 0.162, 0.1791, 0.0679], ["Se", 0.8255, 0.8431, 0.9975], ["Se", 0.8256, 0.8446, 0.1362], ["Mo", 0.3254, 0.5106, 0.068], ["Se", 0.9955, 0.1827, 0.0007], ["Se", 0.9923, 0.1767, 0.1356], ["Mo", 0.4937, 0.8453, 0.066], ["Se", 0.1593, 0.5105, 0.9984], ["Se", 0.16, 0.5127, 0.1377], ["Mo", 0.492, 0.3438, 0.0666], ["Se", 0.1582, 0.0123, 0.9976], ["Se", 0.1601, 0.01, 0.1367], ["Mo", 0.6592, 0.6779, 0.0673], ["Se", 0.3257, 0.3451, 0.998], ["Se", 0.3273, 0.3448, 0.1377], ["Mo", 0.8249, 0.0105, 0.0666], ["Se", 0.492, 0.6761, 0.9975], ["Se", 0.4924, 0.6793, 0.1361], ["Mo", 0.6606, 0.1786, 0.0659], ["Se", 0.3251, 0.8431, 0.9964], ["Se", 0.3267, 0.8445, 0.1357], ["Mo", 0.8261, 0.5106, 0.0673], ["Se", 0.4927, 0.1779, 0.9966], ["Se", 0.492, 0.1753, 0.1344], ["Mo", 0.9922, 0.8436, 0.067], ["Se", 0.6587, 0.5111, 0.998], ["Se", 0.6591, 0.511, 0.1362], ["Mo", 0.9927, 0.3475, 0.0685], ["Se", 0.6606, 0.0119, 0.9962], ["Se", 0.6595, 0.0125, 0.1351], ["O", 0.0859, 0.8519, 0.484], ["O", 0.1305, 0.3115, 0.3613], ["O", 0.8193, 0.029, 0.3496], ["Y", 0.2214, 0.4, 0.4411], ["O", 0.6246, 0.2327, 0.6024], ["O", 0.409, 0.278, 0.4484], ["Y", 0.9962, 0.3789, 0.3278], ["Si", 0.905, 0.3008, 0.4838], ["Si", 0.4241, 0.2352, 0.8345], ["O", 0.63, 0.7567, 0.7138], ["O", 0.3962, 0.4681, 0.5118], ["Y", 0.5384, 0.8163, 0.7898], ["O", 0.9195, 0.8922, 0.278], ["O", 0.5528, 0.8794, 0.4891], ["O", 0.4893, 0.7569, 0.3594], ["Y", 0.4861, 0.0657, 0.7582], ["O", 0.1233, 0.2125, 0.7929], ["Y", 0.2222, 0.7822, 0.8413], ["Y", 0.6354, 0.6536, 0.5105], ["Y", 0.5661, 0.2203, 0.4233], ["O", 0.1682, 0.5905, 0.2928], ["O", 0.0802, 0.0209, 0.6959], ["O", 0.6252, 0.6261, 0.325], ["O", 0.8862, 0.9135, 0.4756], ["Y", 0.6312, 0.0791, 0.5316], ["O", 0.569, 0.241, 0.8268], ["O", 0.3045, 0.3951, 0.6975], ["Y", 0.6617, 0.9518, 0.6709], ["O", 0.0605, 0.1911, 0.6233], ["O", 0.8492, 0.9456, 0.6347], ["Y", 0.7292, 0.9469, 0.4272], ["O", 0.6177, 0.676, 0.8333], ["O", 0.9287, 0.0477, 0.8851], ["O", 0.3105, 0.0916, 0.7999], ["O", 0.6797, 0.2577, 0.7174], ["O", 0.4321, 0.3546, 0.7936], ["O", 0.9361, 0.7391, 0.6578], ["Y", 0.0349, 0.101, 0.3243], ["Y", 0.4075, 0.8671, 0.4157], ["O", 0.0004, 0.3954, 0.4329], ["O", 0.6119, 0.0572, 0.3998], ["O", 0.7961, 0.6668, 0.561], ["Y", 0.3984, 0.7044, 0.2713], ["O", 0.7515, 0.2699, 0.3034], ["O", 0.384, 0.1146, 0.6893], ["Y", 0.9951, 0.1133, 0.5317], ["Y", 0.733, 0.7086, 0.6446], ["Si", 0.4404, 0.3513, 0.509], ["O", 0.0777, 0.7769, 0.2876], ["O", 0.4089, 0.5028, 0.3883], ["Y", 0.265, 0.6986, 0.6932], ["O", 0.5681, 0.5077, 0.6617], ["Si", 0.9756, 0.8614, 0.441], ["O", 0.9778, 0.5821, 0.5312], ["O", 0.3782, 0.5145, 0.2614], ["Y", 0.4973, 0.5379, 0.7434], ["O", 0.4332, 0.9074, 0.8296], ["O", 0.8959, 0.7145, 0.4129], ["Y", 0.0373, 0.7737, 0.5779], ["O", 0.4615, 0.8816, 0.7123], ["O", 0.4264, 0.9308, 0.2985], ["O", 0.8585, 0.4166, 0.636], ["O", 0.7015, 0.0165, 0.7618], ["O", 0.5435, 0.3019, 0.2553], ["O", 0.0742, 0.9783, 0.3959], ["O", 0.0771, 0.8404, 0.8692], ["Y", 0.7736, 0.459, 0.5595], ["O", 0.153, 0.2019, 0.4762], ["O", 0.1572, 0.5649, 0.8555], ["O", 0.5277, 0.9531, 0.6003], ["O", 0.2477, 0.8275, 0.6043], ["O", 0.4465, 0.0732, 0.5058], ["O", 0.3643, 0.0445, 0.3982], ["O", 0.8008, 0.1709, 0.6446], ["Y", 0.3948, 0.0643, 0.6059], ["O", 0.8063, 0.5073, 0.8767], ["Y", 0.2663, 0.2016, 0.7281], ["O", 0.2601, 0.5653, 0.6118], ["O", 0.925, 0.3105, 0.805], ["Y", 0.0135, 0.8129, 0.738], ["Y", 0.2511, 0.0718, 0.4652], ["Y", 0.6526, 0.0412, 0.3069], ["O", 0.8552, 0.619, 0.7783], ["Y", 0.3805, 0.7509, 0.5564], ["Si", 0.7347, 0.2672, 0.654], ["Y", 0.789, 0.3936, 0.795], ["O", 0.3402, 0.2124, 0.8912], ["O", 0.6126, 0.8669, 0.2496], ["Y", 0.0588, 0.6364, 0.4484], ["Si", 0.6827, 0.3648, 0.2968], ["O", 0.9734, 0.2246, 0.2669], ["Y", 0.4027, 0.3786, 0.31], ["O", 0.0043, 0.327, 0.5369], ["O", 0.0946, 0.4886, 0.7092], ["O", 0.7852, 0.5101, 0.2724], ["Y", 0.8437, 0.6874, 0.3207], ["O", 0.6427, 0.7209, 0.426], ["Y", 0.1514, 0.4271, 0.783], ["Y", 0.3897, 0.4668, 0.6131], ["O", 0.6014, 0.3566, 0.3543], ["Si", 0.1082, 0.6758, 0.3233], ["Y", 0.2663, 0.9774, 0.3174], ["Si", 0.0145, 0.0329, 0.6386], ["Y", 0.8466, 0.7195, 0.8511], ["Si", 0.5412, 0.6483, 0.3739], ["O", 0.2477, 0.1563, 0.3015], ["O", 0.1801, 0.7799, 0.7538], ["Y", 0.1283, 0.053, 0.8592], ["O", 0.2669, 0.6911, 0.4745], ["O", 0.9389, 0.9119, 0.7997], ["O", 0.5478, 0.6889, 0.5846], ["O", 0.6042, 0.4408, 0.509], ["O", 0.7655, 0.3075, 0.4905], ["Y", 0.8989, 0.1026, 0.799], ["Y", 0.0389, 0.3806, 0.6312], ["O", 0.3741, 0.2546, 0.5633], ["O", 0.8358, 0.1327, 0.4813], ["O", 0.2043, 0.7718, 0.3744], ["O", 0.9753, 0.5602, 0.3563], ["O", 0.0717, 0.9905, 0.5826], ["O", 0.3561, 0.6203, 0.7656], ["H", 0.9571, 0.2181, 0.2272], ["H", 0.6833, 0.8447, 0.2473], ["H", 0.5629, 0.3274, 0.2163], ["H", 0.9705, 0.8859, 0.2471], ["H", 0.9187, 0.0931, 0.9171], ["H", 0.5588, 0.6199, 0.8629], ["H", 0.7724, 0.4587, 0.9112], ["H", 0.0818, 0.5141, 0.8803]]}, "structure_after_r2scan": {"lattice_angstrom": [[11.46, 0.0, 0.0], [-5.73, 9.924, 0.0], [0.0, 0.0, 23.824]], "sites_fractional": [["Mo", 0.1079, 0.6824, 0.0715], ["Se", 0.7742, 0.3493, 0.0026], ["Se", 0.7739, 0.3501, 0.1423], ["Mo", 0.2749, 0.015, 0.0706], ["Se", 0.94, 0.681, 0.0015], ["Se", 0.941, 0.6835, 0.1412], ["Mo", 0.11, 0.1831, 0.0709], ["Se", 0.7732, 0.8472, 0.0006], ["Se", 0.7762, 0.8486, 0.1407], ["Mo", 0.2727, 0.5139, 0.0721], ["Se", 0.9405, 0.1851, 0.0037], ["Se", 0.9395, 0.1803, 0.139], ["Mo", 0.4413, 0.8505, 0.0712], ["Se", 0.1074, 0.5154, 0.002], ["Se", 0.1078, 0.5167, 0.1425], ["Mo", 0.4406, 0.3497, 0.0713], ["Se", 0.1096, 0.0167, 0.0008], ["Se", 0.1082, 0.0154, 0.1405], ["Mo", 0.6085, 0.6819, 0.0717], ["Se", 0.2751, 0.3501, 0.001], ["Se", 0.2739, 0.348, 0.142], ["Mo", 0.7718, 0.0127, 0.0708], ["Se", 0.4404, 0.6815, 0.0023], ["Se", 0.4406, 0.683, 0.1407], ["Mo", 0.6086, 0.1822, 0.0718], ["Se", 0.2746, 0.8481, 0.0009], ["Se", 0.2743, 0.8493, 0.1413], ["Mo", 0.7734, 0.5159, 0.072], ["Se", 0.4435, 0.1834, 0.0017], ["Se", 0.4399, 0.1816, 0.1403], ["Mo", 0.9414, 0.8493, 0.0703], ["Se", 0.6076, 0.5156, 0.0014], ["Se", 0.607, 0.5154, 0.1421], ["Mo", 0.9411, 0.3519, 0.0724], ["Se", 0.6071, 0.016, 0.001], ["Se", 0.6082, 0.0159, 0.1415], ["O", 0.1068, 0.8585, 0.4829], ["O", 0.1694, 0.3233, 0.3579], ["O", 0.8379, 0.0367, 0.3485], ["Y", 0.2351, 0.4099, 0.4434], ["O", 0.6276, 0.2343, 0.5982], ["O", 0.4315, 0.2854, 0.4453], ["Y", 0.0257, 0.3877, 0.3251], ["Si", 0.9223, 0.3017, 0.4812], ["Si", 0.4342, 0.2293, 0.832], ["O", 0.6379, 0.7482, 0.7127], ["O", 0.4088, 0.4706, 0.5113], ["Y", 0.5515, 0.8122, 0.7889], ["O", 0.9258, 0.88, 0.2811], ["O", 0.5725, 0.8789, 0.49], ["O", 0.5142, 0.7702, 0.3616], ["Y", 0.4872, 0.0549, 0.755], ["O", 0.1352, 0.2088, 0.7903], ["Y", 0.233, 0.774, 0.8395], ["Y", 0.6504, 0.661, 0.5115], ["Y", 0.5904, 0.2263, 0.4242], ["O", 0.1956, 0.6018, 0.2929], ["O", 0.0849, 0.0198, 0.6968], ["O", 0.6355, 0.6291, 0.3243], ["O", 0.9042, 0.9164, 0.4755], ["Y", 0.6507, 0.0787, 0.535], ["O", 0.5779, 0.2333, 0.8219], ["O", 0.3157, 0.3944, 0.6962], ["Y", 0.6682, 0.9424, 0.6686], ["O", 0.0669, 0.1903, 0.6232], ["O", 0.8576, 0.9394, 0.6352], ["Y", 0.7452, 0.9495, 0.4259], ["O", 0.6304, 0.6673, 0.8315], ["O", 0.9602, 0.0664, 0.8871], ["O", 0.3187, 0.0867, 0.7975], ["O", 0.6892, 0.2377, 0.7117], ["O", 0.4411, 0.3489, 0.792], ["O", 0.952, 0.7375, 0.6574], ["Y", 0.0454, 0.0933, 0.3227], ["Y", 0.4249, 0.876, 0.4192], ["O", 0.0131, 0.3927, 0.4281], ["O", 0.6296, 0.0601, 0.3984], ["O", 0.8099, 0.6687, 0.561], ["Y", 0.426, 0.7155, 0.2725], ["O", 0.7886, 0.276, 0.2979], ["O", 0.3882, 0.1063, 0.686], ["Y", 0.0163, 0.1168, 0.5295], ["Y", 0.7465, 0.7037, 0.6457], ["Si", 0.4545, 0.3548, 0.5067], ["O", 0.1044, 0.7874, 0.2842], ["O", 0.4234, 0.515, 0.391], ["Y", 0.2762, 0.6971, 0.6915], ["O", 0.5814, 0.5018, 0.6612], ["Si", 0.9937, 0.8649, 0.4404], ["O", 0.9911, 0.5839, 0.5289], ["O", 0.387, 0.5166, 0.2593], ["Y", 0.5084, 0.5335, 0.7429], ["O", 0.4434, 0.9017, 0.8277], ["O", 0.9164, 0.7172, 0.4128], ["Y", 0.0493, 0.7758, 0.5762], ["O", 0.4732, 0.8747, 0.7118], ["O", 0.4467, 0.9308, 0.2911], ["O", 0.8681, 0.4046, 0.6329], ["O", 0.7184, 0.0069, 0.7588], ["O", 0.5517, 0.2675, 0.2701], ["O", 0.0899, 0.9829, 0.3955], ["O", 0.0879, 0.8317, 0.8678], ["Y", 0.7871, 0.4608, 0.5581], ["O", 0.1737, 0.2089, 0.4738], ["O", 0.1598, 0.555, 0.8516], ["O", 0.5283, 0.9482, 0.5997], ["O", 0.2553, 0.8224, 0.6028], ["O", 0.4611, 0.0648, 0.5011], ["O", 0.3884, 0.0555, 0.3929], ["O", 0.7912, 0.1514, 0.627], ["Y", 0.4003, 0.0611, 0.6015], ["O", 0.814, 0.4933, 0.872], ["Y", 0.2763, 0.1984, 0.7258], ["O", 0.2731, 0.5642, 0.6106], ["O", 0.9352, 0.304, 0.8006], ["Y", 0.0287, 0.8141, 0.7372], ["Y", 0.2709, 0.0779, 0.4592], ["Y", 0.6697, 0.0464, 0.3065], ["O", 0.8697, 0.6145, 0.7745], ["Y", 0.3912, 0.7501, 0.5556], ["Si", 0.7391, 0.2551, 0.647], ["Y", 0.7994, 0.3842, 0.7888], ["O", 0.3517, 0.2063, 0.8894], ["O", 0.6436, 0.8738, 0.2511], ["Y", 0.0732, 0.6407, 0.4459], ["Si", 0.709, 0.3625, 0.2974], ["O", 0.0158, 0.2374, 0.2647], ["Y", 0.3793, 0.3753, 0.3143], ["O", 0.0323, 0.3352, 0.5312], ["O", 0.106, 0.4873, 0.7062], ["O", 0.79, 0.5036, 0.2653], ["Y", 0.8461, 0.6698, 0.322], ["O", 0.6663, 0.7244, 0.4258], ["Y", 0.1633, 0.422, 0.7793], ["Y", 0.4058, 0.4684, 0.6125], ["O", 0.6647, 0.379, 0.3603], ["Si", 0.1317, 0.6864, 0.3213], ["Y", 0.2943, 0.9859, 0.3119], ["Si", 0.0218, 0.0318, 0.6385], ["Y", 0.8579, 0.7066, 0.8486], ["Si", 0.5593, 0.6554, 0.3752], ["O", 0.2546, 0.1523, 0.2975], ["O", 0.1969, 0.7836, 0.7521], ["Y", 0.14, 0.0462, 0.8586], ["O", 0.28, 0.6884, 0.4728], ["O", 0.9476, 0.9057, 0.8019], ["O", 0.5605, 0.6895, 0.5868], ["O", 0.6177, 0.4466, 0.5101], ["O", 0.7834, 0.3085, 0.4908], ["Y", 0.9129, 0.0968, 0.7984], ["Y", 0.057, 0.3859, 0.6266], ["O", 0.3842, 0.251, 0.5587], ["O", 0.8535, 0.1342, 0.4809], ["O", 0.2246, 0.7813, 0.3736], ["O", 0.9951, 0.5675, 0.3516], ["O", 0.0845, 0.9924, 0.5836], ["O", 0.3668, 0.6164, 0.7655], ["H", 0.9504, 0.208, 0.2348], ["H", 0.7121, 0.8492, 0.2568], ["H", 0.5436, 0.261, 0.2297], ["H", 0.9927, 0.8736, 0.2582], ["H", 0.9646, 0.1291, 0.9151], ["H", 0.5712, 0.6082, 0.8605], ["H", 0.7773, 0.4398, 0.9054], ["H", 0.0767, 0.5018, 0.8719]]}, "definitions": "The barrier for holes is the channel's valence edge less the insulator's, and that for electrons is the insulator's conduction edge less the channel's. By our own rule, the glass's valence edge passes over one filled level for every 20 anions, which in oxides usually puts it 0.2 to 0.7 eV under the highest, and with nitrogen can put it further. Its conduction edge passes over up to as many empty levels that are spread over fewer than ten atoms.", "run_times": ["r²SCAN and HSE06 on the channel in our DFT code, 2 runs (3 to 12 atoms): 10 to 58 s each on 16 vCPUs (AMD EPYC).", "melt, quench and vibrations of the glass with PET-MAD, 6 runs (104 atoms): 2,905 to 3,006 s each on 4 vCPUs (AMD EPYC).", "r²SCAN relaxation of the glass in our DFT code, 6 runs (104 atoms): 149 to 583 s each on 16 vCPUs (AMD EPYC, Intel Xeon).", "levels of the glass in our DFT code, once with HSE06 and twice with dielectric-dependent PBE0, 6 runs (104 atoms): 224 to 432 s each on 16 vCPUs (AMD EPYC, Intel Xeon).", "melt and quench of the film with PET-MAD, 16 runs (129 atoms): 1,687 to 2,812 s each on 4 vCPUs (AMD EPYC).", "relaxation of the sheet on the film with PET-MAD and D3, 16 runs (165 atoms): 258 to 658 s each on 4 vCPUs (AMD EPYC, Intel Xeon).", "r²SCAN+rVV10 relaxation of the stack in our DFT code, 16 runs (165 atoms): 58 to 245 s each on 16 vCPUs (AMD EPYC, Intel Xeon)."]}